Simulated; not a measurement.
{"formula": "AgCu(SeO4)2", "space_group": "P-1", "property": "band gap and magnetic moments under pressure", "method": {"name": "r²SCAN, from cells of slightly less and more volume with the shape and atoms relaxed, at 0 K", "program": "dft", "known_error": "In our tests of r²SCAN on nine mostly stiff crystals without moments, the gap's dE/d ln V was on average 1.0 eV from the measured one and its dE/dP 7 meV per GPa, though a soft crystal's error per GPa can be many times that, and those tests say nothing of a magnet's slopes."}, "notes": ["The remaining notes are on the crystal's structure and ground state.", "r²SCAN binds monovalent Cu in oxides too weakly against divalent Cu and the metal, by about 0.1 eV for each Cu atom in our test against measurement. So it makes Cu₂O unstable against CuO and Cu, though the real one is stable.", "r²SCAN can choose the wrong magnetic order, or give one to a crystal that really has none."], "caution": "Some of these results are doubtful; see the notes after them.", "values": {"gap_slope_with_pressure_meV_per_GPa": null, "gap_slope_with_log_volume_eV": null, "least_direct_gap_slope_with_log_volume_eV": 2.65, "log_moment_slope_with_log_volume": 0.04, "hydrostatic_bulk_modulus_GPa": 39.0}, "structure": {"cell": {"a": 4.882, "b": 4.968, "c": 7.084, "alpha": 94.58, "beta": 93.3, "gamma": 110.44}, "sites": [["Ag", "1a", 0, 0, 0], ["Cu", "1b", 0, 0, 0.5], ["Se", "2i", 0.3517, 0.6461, 0.2689], ["O", "2i", 0.2145, 0.2861, 0.2556], ["O", "2i", 0.2388, 0.7664, 0.4607], ["O", "2i", 0.2675, 0.748, 0.0651], ["O", "2i", 0.2848, 0.252, 0.706]], "relaxed_in": "r²SCAN", "starting_structure": "a calculated one, made by putting other elements into a structure from the Materials Project or the Crystallography Open Database and relaxing it with the learned potential PET-OMat"}, "ground_state": {"method": "r²SCAN", "program": "dft", "energy_above_hull_meV_per_atom": 12, "band_gap_eV": 0.41, "magnetic_order": "antiferromagnetic"}, "notes_on_the_results": {"notes": ["With 2% less and more volume (steps of 0.02 in ln V), and the shape and atoms relaxed, in the same magnetic order, the pressure changes by +0.84 and −0.72 GPa, which is a bulk modulus of 39.0 GPa. Each 1% of volume changes a by 0.30%, b by 0.31% and c by 0.56%, and the angles too.", "The r²SCAN gap changes by −25 meV when squeezed and by +11 meV when stretched. Those make no single slope, as the top of the valence bands moves to another k-point when squeezed. The squeezed side alone gives a dE/d ln V of 1.26 eV and the stretched side 0.55, and neither counts as a result.", "The least direct gap changes by −55 meV when squeezed and by +51 meV when stretched, so its dE/d ln V is 2.65 eV and its dE/dP is −68.0 meV per GPa.", "The integral of the spin density's size, which is 0.17 μB per atom, changes by −0.09% when squeezed and by +0.08% when stretched, so d ln m/d ln V is 0.04.", "The remaining notes are on the crystal's structure and ground state.", "The crystal's relaxation began in space group C2/m with 12 atoms in the primitive cell, and didn't keep that symmetry.", "Against the structure on which the magnetic orders were first compared, the lowest one's relaxation strains the crystal by up to 7.3% and shifts atoms by up to 0.24 Å.", "Without a U, the gap in r²SCAN of a compound with moments on an open d shell can be several times too narrow."]}, "run_times": {"this_property": ["r²SCAN relaxation in a fixed cell, 11 runs (48 atoms, 64 k-points, spin-polarised): from 1.8 min (1 step) to 6.6 min (6 steps) on 16 vCPUs (AMD EPYC), summing to 48 min.", "r²SCAN single point with band energies, 3 runs (48 atoms, 64 k-points, bands at 34 k-points, spin-polarised): 83 to 93 s each on 16 vCPUs (AMD EPYC), summing to 4.5 min.", "Together these used 14 vCPU-hours."]}}